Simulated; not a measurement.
{"formula": "Sr4AsNTe", "space_group": "Cmcm", "property": "spin–orbit splittings at the band edges", "method": {"name": "r²SCAN with spin–orbit coupling", "program": "dft", "known_error": "In our tests on 11 semiconductors with no atom heavier than tellurium, r²SCAN's split-off energies were typically 5% under the measured ones (in Carrier and Wei, arXiv:cond-mat/0403409), while its gaps are usually too narrow, and its spin splittings have had only one test against measurement (Sakano et al., arXiv:1205.3005)."}, "notes": ["The bands, and so the gap, were made self-consistent with spin–orbit coupling, with no atom moved.", "The crystal has an inversion, which with time reversal keeps every level twofold, so no band's spins are split.", "Coordinates of k are in the reciprocal axes of the conventional cell.", "The remaining notes are on the crystal's structure and ground state.", "Without spin–orbit coupling, a narrow gap in r²SCAN+rVV10 of a compound of Sb, Te, Hg or Tl can be too wide as well as too narrow."], "structure": {"cell": {"a": 7.087, "b": 16.415, "c": 7.089}, "sites": [["Sr", "4c", 0, 0.0802, 0.25], ["Sr", "4c", 0, 0.4059, 0.25], ["Sr", "8d", 0.25, 0.25, 0], ["As", "4c", 0, 0.8861, 0.25], ["N", "4c", 0, 0.2529, 0.25], ["Te", "4c", 0, 0.6067, 0.25]], "relaxed_in": "r²SCAN+rVV10", "starting_structure": "a calculated one from the Alexandria database"}, "values": {"r²SCAN_gap_without_the_coupling_eV": 0.67, "r²SCAN_gap_with_the_coupling_eV": 0.66, "valence_top_at": "Γ", "conduction_bottom_at": "zone-boundary point k = (0, 1, 0)", "valence_spin_splitting_meV": 0, "valence_spin_splitting_coefficient_α_eV_Å": 0, "conduction_spin_splitting_meV": 0, "conduction_spin_splitting_coefficient_α_eV_Å": 0}, "ground_state": {"method": "r²SCAN+rVV10", "program": "dft", "energy_above_hull_meV_per_atom": 13, "magnetic_order": "none"}, "notes_on_the_results": {"notes": ["Without the coupling, neither edge is a threefold level that lies clear of the other bands, so no split-off energy is given."]}, "run_times": {"this_property": ["r²SCAN single point, 2 runs (14 atoms): 10 s (36 k-points) and 21 s (120 k-points) on 4 vCPUs (AMD EPYC).", "r²SCAN single point with band energies (14 atoms, 75 k-points, bands at 62 k-points): 12 s on 16 vCPUs (AMD EPYC).", "r²SCAN single point with band energies (14 atoms, 75 k-points, bands at 8 k-points): 20 s on 4 vCPUs (AMD EPYC).", "r²SCAN+SOC single point with band energies (14 atoms, 36 k-points, with a search for the band edges over many further k-points): 28 s on 16 vCPUs (AMD EPYC).", "Together these used 14 vCPU-minutes."]}}